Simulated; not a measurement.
{"formula": "HoPtSn", "space_group": "P-62m", "property": "electric field gradients and quadrupole couplings", "method": {"name": "r²SCAN", "program": "our DFT code", "known_error": "These runs use's own PAW data, which differ from the ground state's."}, "notes": ["The gradients are for atoms at rest. Vzz is the tensor's principal value of largest size. A site's number counts its element's sites in the structure's order.", "Spin–orbit coupling is left out, which can move the gradients at and beside Pt and Sn. In our tests it moved some heavy elements' by next to nothing, and Bi's in Bi₂Se₃ by over half.", "In our tests on five metals of lanthanides with 4f in the core, each relaxed in both codes, our DFT code's and VASP's gradients at atoms other than the lanthanide and Pt differed by up to a quarter, and small ones and their asymmetries by more.", "The remaining notes are on the crystal's structure and ground state.", "Ho is calculated as trivalent, with its 4f electrons held in the core, so their moment and levels are left out. Its PAW file is pslibrary's, regenerated with an added f projector that was set by agreement with VASP.", "The ground state's values with spin–orbit coupling are our DFT code's without it, plus the changes that VASP finds in r²SCAN, since our DFT code can't add it with our PAW files that hold 4f electrons in the core."], "caution": "Some of these results are doubtful; see the notes after them.", "values": {"sites": {"Ho": {"Vzz_1e21_V_per_m2": null}, "Pt1": {"Vzz_1e21_V_per_m2": 3.97, "asymmetry": 0.0, "Vzz_axis": "along c"}, "Pt2": {"Vzz_1e21_V_per_m2": 28.9, "asymmetry": 0.0, "Vzz_axis": "along c"}, "Sn": {"Vzz_1e21_V_per_m2": 7.66, "asymmetry": 0.61}}}, "structure": {"cell": {"a": 7.451, "c": 3.988}, "sites": [["Ho", "3f", 0.4052, 0, 0], ["Pt", "1a", 0, 0, 0], ["Pt", "2d", "1/3", "2/3", 0.5], ["Sn", "3g", 0.7407, 0, 0.5]], "relaxed_in": "r²SCAN", "starting_structure": "a measured one from the Crystallography Open Database"}, "ground_state": {"method": "r²SCAN", "program": "our DFT code", "energy_above_hull_meV_per_atom": 0, "magnetic_order_without_4f_moments": "none"}, "notes_on_the_results": {"notes": ["In 10²¹ V/m², Vzz comes out as +7.37 (asymmetry 0.76) at Ho. That isn't given as a value, since the 4f electrons are frozen as a round shell, which leaves out their own gradient.", "By Löwdin's projections in our DFT code, Pt1's d orbitals hold 8.96 electrons, and dxy + dx²−y² − (dxz + dyz)/2 − dz² is +0.07, with z along the axis of Vzz; Pt2's d orbitals hold 9.03 electrons, and dxy + dx²−y² − (dxz + dyz)/2 − dz² is 0.00, with z along the axis of Vzz. These counts move charge from anions to cations, so they compare only between sites with like neighbours, and to about 0.03 electron. A positive imbalance makes Vzz more positive, but uneven p orbitals, which aren't counted, often outweigh it.", "The gradient at Pt1 and Pt2 is what is left of large parts that cancel.", "At Sn, a coarser mesh of k-points may change the gradient by up to a quarter, or by 0.04 × 10²¹ V/m² where it is small.", "We haven't compared a gradient at Pt1 and Pt2 with measurement, so the known error doesn't cover it.", "The remaining notes are on the crystal's structure and ground state.", "Learned potentials relaxed some other structures of this formula and put them higher, and DFT didn't calculate them, so one may still be lower."]}, "run_times": {"this_property": ["Our DFT code, r²SCAN single point with electric field gradients (9 atoms, 2,541 k-points): 78 s on 4 vCPUs (Intel Xeon).", "Our DFT code, r²SCAN single point with electric field gradients on a coarser k-mesh as a check (9 atoms, 1,296 k-points): 68 s on 4 vCPUs (Intel Xeon).", "Our DFT code, r²SCAN single point (9 atoms, 637 k-points): 41 s on 4 vCPUs (AMD EPYC).", "Together these used 12 vCPU-minutes."]}}